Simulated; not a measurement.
{"formula": "Sr2MnO4", "space_group": "I4/mmm", "property": "magnetic ground state among collinear orders", "method": {"name": "r²SCAN+U (U = 1.7 eV on Mn)", "program": "dft", "known_error": "On oxides and halides with a U in our tests, it told rightly whether a magnet has a net moment or is an antiferromagnet in 158 of 184, missed measured ordered moments by 0.3 μB on average, and gave an order to 10 of 11 that really have none."}, "notes": ["The moments are spins alone, and a site's is that within a sphere whose radius is about 0.4 of its atom's shortest bond.", "In our tests on oxides, the gap in r²SCAN with a U missed measured ones by 0.5 eV on average, and was about as often too wide as too narrow."], "caution": "Some of these results are doubtful; see the notes after them.", "values": {"magnetic_order": "antiferromagnetic", "kind_of_order_is_decided_in_this_method": true, "net_moment_μB_per_formula_unit": 0.0, "site_moments_μB": {"Mn": [2.55, -2.55]}, "list_of_orders": [{"order": "the ground state's order (spins opposed in all of the Mn–Mn pairs at 3.80 Å and half at 6.79 Å)", "energy_meV_per_magnetic_atom": -56}, {"order": "spins opposed in half of the Mn–Mn pairs at 3.80 Å and half at 6.79 Å", "energy_meV_per_magnetic_atom": -32}, {"order": "parallel spins", "energy_meV_per_magnetic_atom": 0}, {"order": "spins opposed in none of the Mn–Mn pairs at 3.80 Å and all at 6.79 Å", "energy_meV_per_magnetic_atom": 0.4}]}, "structure": {"cell": {"a": 3.789, "c": 12.494}, "sites": [["Sr", "4e", 0, 0, 0.3557], ["Mn", "2a", 0, 0, 0], ["O", "4c", 0, 0.5, 0], ["O", "4e", 0, 0, 0.1554]], "relaxed_in": "r²SCAN+U (U = 1.7 eV on Mn)", "starting_structure": "a measured one from the Crystallography Open Database"}, "ground_state": {"method": "r²SCAN+U", "program": "dft", "energy_above_hull_meV_per_atom": 0}, "notes_on_the_results": {"notes": ["By their coarse meshes of k-points, the list's energies can be several meV off.", "Spins are opposed in all of the Mn–Mn pairs at 3.79 Å and in none at 5.36 Å. The spins form alternating (110) layers, 2.7 Å apart. The pairs that O bridges at over 140° are Mn–O–Mn at 3.79 Å (180°), all opposed.", "This is the lowest state found from nine collinear starts. The list's distances and energies, per Mn, are from rougher runs with fewer k-points, on the structure relaxed from parallel spins. With the two compared states relaxed and with the full k-points, this state lies 57 meV per Mn below parallel spins. The list leaves out the state without moments, which lies at +2824."]}}